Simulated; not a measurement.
{"material": "amorphous SiO₂/largely crystalline HfO₂ with an oxide layer of 50% Ca and 50% Ta", "family": "dipole layers between amorphous silica and largely crystalline hafnia", "design": {"dopant": "Ta", "codopant": "Ca", "share": 50}, "added_cations_1e14_per_cm2": {"Ca": 3.63, "Ta": 3.63}, "method": "Learned potentials made this structure. NEP89 quenched the two films, and PET-MAD relaxed them, and then, with every mass set to 25 u, melted the middle of the stack at 5000 K, held it at 3200 K for 4.5 ps, cooled it to 1400 K in 9 ps and then to 100 K, and relaxed it. r²SCAN at 500 eV (PAW, Γ point, dipole correction) then relaxed it for up to 12 steps, towards 0.12 eV/Å. Atoms tagged 0 stayed where the potentials put them, and those tagged 2 moved as one body. The undoped stacks' and crystalline oxides' values were calculated beforehand in the DFT code, with the same PAW files. A threshold shift is the vacuum step of a blank, which is the same stack with a layer of HfO₂, less this stack's.", "check_against_measurements": "This method missed its check: for six elements, differences between mean shifts were 0.32 V off, where 0.25 was allowed and predicting no change gives 0.44. That supports a large change's direction, and not its size. The other quantities are unchecked. No measured shift was compared for Ca.", "limits": "There is no silicon channel, gate metal or fixed charge, and the layer was put at the interface by hand. The potentials have no explicit long-range electrostatics. PET-MAD's energies favour large dipoles more than r²SCAN's do, so it probably exaggerates differences between layers. The slab's free faces can set its gap. The melt's height is fixed by an assumed volume for each oxide, which the added thickness mostly repeats.", "note": "This is one small glass. Its step scatters from glass to glass by 0.6 to 1.2 V, depending on the layer, so only the mean of many is a prediction. A state's shares are as the DFT code divides it among the atoms, and another division would give other shares.", "zero_of_the_shifts": "The blank only adds HfO₂ to HfO₂, which should shift nothing, yet its vacuum step lies 0.26 ± 0.05 V from that of the stack with no layer, for an unknown cause. So the zero of these shifts is unsure by about that much, and those from the blank were mostly more negative than the measured ones.", "threshold_shift_of_all_cells_V": {"mean": -0.554, "standard_error": 0.076, "cells": 128, "mean_from_the_stack_with_no_layer": -0.289}, "r2SCAN": {"vacuum_step_hafnia_less_silica_eV": -2.07, "slab_gap_eV": 3.626, "highest_filled_state_shares": {"O": 0.95, "Si": 0.03, "Hf": 0.0, "Ca": 0.01, "Ta": 0.0}, "lowest_empty_state_shares": {"O": 0.38, "Si": 0.0, "Hf": 0.28, "Ca": 0.0, "Ta": 0.34}, "threshold_shift_V": 0.126, "largest_force_left_eV_per_angstrom": 0.486, "dopants": {"Ca": {"effective_coordination_number": 4.43, "oxygen_bond_angstrom": 2.372, "share_of_its_oxygens_on_Si": 0.63, "share_of_its_oxygens_on_Hf": 0.53}, "Ta": {"effective_coordination_number": 4.94, "oxygen_bond_angstrom": 1.934, "share_of_its_oxygens_on_Si": 0.4, "share_of_its_oxygens_on_Hf": 0.55}}, "Si_O_Si_bridges": 39, "oxygens_on_one_Si": 18, "O_O_bonds": 0}, "structure_from_the_learned_potentials": {"cell_angstrom": [10.5, 10.5, 29.0], "elements": "O O O O O Si Si O Si Si Si Si O O O O O O Si O O O Si O Si Si O Si Si O O O O O O Si O O O O Si O O O O Si Si Si O O O Si Si Si O O O O O O O Si O O O Si O O Si Si O O Hf Hf O Hf Hf O Hf O O O O O Hf O O O O Hf O O Hf Hf Hf Hf Hf O Hf O O Hf Hf O O O O O O O O Hf O O Hf O Hf O O O O O Hf O O Hf O O O O O Hf O O O O Hf O Hf O O O Hf O Ca Ca O Ta O O O O Ta Ta O O O O O O O O Ca O Ca Ta", "tags": "1110001010101101001111000100110001011100111010110101001111011100011100002121211222111211111221211111222121112222222222212111111221222111211212221111111111111111111111", "positions_angstrom": [[7.122, 3.767, 11.774], [0.454, 8.595, 8.356], [0.769, 9.731, 14.926], [3.056, 2.138, 5.178], [9.836, 2.84, 7.471], [6.588, 8.017, 8.428], [9.319, 6.616, 12.219], [6.633, 6.939, 7.224], [2.132, 8.301, 8.91], [5.746, 5.693, 6.736], [4.918, 6.915, 13.523], [9.728, 3.36, 5.917], [9.501, 9.518, 10.267], [10.209, 2.594, 12.189], [7.892, 8.933, 8.273], [3.133, 2.358, 13.139], [4.562, 0.267, 6.346], [6.863, 2.815, 7.411], [6.681, 7.984, 11.327], [8.501, 1.425, 10.637], [4.501, 4.036, 11.596], [6.391, 7.379, 9.87], [1.737, 2.535, 6.012], [1.404, 1.349, 7.088], [3.181, 6.99, 6.591], [0.422, 5.168, 10.008], [0.522, 5.616, 8.42], [4.098, 9.515, 7.212], [8.536, 10.384, 11.247], [3.724, 6.626, 19.141], [2.936, 9.624, 8.364], [5.341, 8.984, 8.102], [10.031, 4.957, 6.042], [9.791, 3.992, 10.114], [1.696, 6.51, 6.19], [9.785, 2.438, 10.612], [2.102, 8.087, 10.467], [4.532, 8.122, 14.604], [3.284, 7.019, 8.226], [5.412, 4.876, 8.097], [4.648, 1.682, 13.398], [0.409, 1.755, 9.634], [5.36, 7.777, 12.217], [1.871, 3.975, 6.781], [3.545, 3.792, 18.245], [6.883, 3.196, 5.816], [10.115, 3.816, 13.259], [1.911, 5.447, 15.493], [3.531, 8.483, 6.09], [1.171, 4.212, 13.367], [0.426, 2.668, 5.056], [5.523, 9.451, 14.694], [5.512, 3.273, 8.211], [0.095, 1.511, 8.044], [10.331, 6.377, 10.956], [7.812, 6.981, 11.886], [1.833, 4.729, 10.851], [0.172, 4.02, 18.294], [6.562, 4.777, 5.687], [5.495, 1.702, 12.037], [9.139, 10.448, 12.734], [9.493, 9.369, 8.636], [9.449, 0.382, 7.946], [4.343, 6.039, 6.011], [8.344, 2.953, 5.209], [5.824, 3.083, 11.228], [5.625, 2.722, 9.688], [7.117, 9.557, 11.28], [0.892, 5.282, 6.882], [4.426, 1.811, 5.969], [4.299, 2.592, 7.392], [5.72, 2.302, 5.121], [7.23, 1.783, 23.514], [0.073, 8.516, 19.675], [1.978, 0.64, 23.933], [9.19, 5.538, 18.683], [3.73, 1.79, 23.513], [5.264, 4.373, 20.228], [9.074, 9.381, 14.424], [1.975, 5.893, 23.941], [0.227, 3.043, 21.934], [8.978, 8.333, 23.882], [5.672, 1.85, 19.943], [2.961, 1.66, 16.254], [1.984, 0.525, 17.67], [5.482, 0.639, 23.936], [8.32, 0.404, 15.55], [3.688, 0.483, 18.883], [1.95, 9.257, 20.214], [7.293, 2.938, 19.825], [8.763, 7.449, 19.022], [0.225, 5.568, 22.126], [3.725, 7.043, 23.511], [2.161, 5.388, 18.808], [8.978, 9.701, 22.404], [3.802, 2.434, 19.828], [7.267, 8.737, 19.664], [5.425, 9.319, 20.24], [4.297, 3.217, 16.273], [5.364, 5.057, 16.886], [8.975, 5.891, 23.944], [0.227, 1.786, 23.514], [5.479, 9.704, 22.408], [2.78, 9.076, 17.401], [5.477, 5.895, 23.94], [0.587, 6.558, 19.265], [9.01, 9.564, 20.353], [5.73, 2.157, 17.151], [7.23, 0.318, 22.116], [5.477, 3.082, 23.888], [8.978, 3.078, 23.896], [1.977, 9.707, 22.404], [1.974, 8.334, 23.877], [0.227, 8.294, 21.924], [7.228, 7.04, 23.513], [0.227, 0.321, 22.118], [8.977, 4.45, 22.421], [7.237, 3.041, 21.935], [5.474, 8.336, 23.883], [3.517, 6.165, 12.926], [3.728, 8.295, 21.925], [7.248, 4.808, 18.823], [0.114, 2.753, 19.935], [1.955, 4.103, 20.342], [1.996, 6.206, 16.957], [0.947, 8.234, 16.214], [9.231, 5.158, 13.025], [7.232, 8.29, 21.926], [3.726, 5.568, 22.128], [7.373, 10.198, 18.324], [3.731, 0.321, 22.12], [5.478, 4.456, 22.418], [1.979, 3.081, 23.888], [3.233, 4.6, 15.02], [8.27, 2.455, 17.351], [6.228, 7.29, 18.46], [0.226, 7.042, 23.51], [9.907, 7.808, 13.109], [3.672, 8.952, 19.282], [8.976, 0.634, 23.934], [8.87, 5.129, 16.74], [7.229, 5.567, 22.127], [1.975, 4.454, 22.417], [3.729, 3.043, 21.931], [7.3, 6.89, 16.022], [1.657, 7.861, 12.531], [0.397, 9.442, 17.926], [9.832, 3.285, 16.534], [5.32, 2.673, 14.517], [9.39, 3.133, 14.565], [0.38, 1.716, 16.717], [6.036, 5.99, 14.191], [7.085, 0.822, 16.901], [2.896, 4.389, 12.446], [9.478, 7.975, 15.914], [9.118, 4.338, 20.341], [0.841, 4.27, 15.8], [5.739, 10.091, 16.161], [8.913, 1.804, 19.875], [4.704, 0.111, 13.848], [7.034, 8.844, 14.355], [1.496, 6.815, 14.7], [7.108, 4.074, 13.879], [1.67, 1.672, 19.339], [1.389, 1.546, 14.566], [5.435, 5.574, 18.655]]}, "structure_after_r2SCAN": {"cell_angstrom": [10.5, 10.5, 29.0], "elements": "O O O O O Si Si O Si Si Si Si O O O O O O Si O O O Si O Si Si O Si Si O O O O O O Si O O O O Si O O O O Si Si Si O O O Si Si Si O O O O O O O Si O O O Si O O Si Si O O Hf Hf O Hf Hf O Hf O O O O O Hf O O O O Hf O O Hf Hf Hf Hf Hf O Hf O O Hf Hf O O O O O O O O Hf O O Hf O Hf O O O O O Hf O O Hf O O O O O Hf O O O O Hf O Hf O O O Hf O Ca Ca O Ta O O O O Ta Ta O O O O O O O O Ca O Ca Ta", "tags": "1110001010101101001111000100110001011100111010110101001111011100011100002121211222111211111221211111222121112222222222212111111221222111211212221111111111111111111111", "positions_angstrom": [[6.936, 3.787, 11.922], [0.436, 8.603, 8.394], [0.355, 9.823, 15.038], [3.056, 2.138, 5.178], [9.836, 2.84, 7.471], [6.588, 8.017, 8.428], [9.183, 6.737, 12.168], [6.633, 6.939, 7.224], [2.126, 8.296, 8.9], [5.746, 5.693, 6.736], [4.691, 6.906, 13.462], [9.728, 3.36, 5.917], [9.41, 9.57, 10.29], [10.103, 2.649, 12.084], [7.892, 8.933, 8.273], [2.827, 2.389, 13.046], [4.562, 0.267, 6.346], [6.863, 2.815, 7.411], [6.517, 8.038, 11.312], [8.375, 1.466, 10.553], [4.304, 4.047, 11.562], [6.35, 7.377, 9.86], [1.737, 2.535, 6.012], [1.404, 1.349, 7.088], [3.181, 6.99, 6.591], [0.264, 5.202, 9.973], [0.522, 5.616, 8.42], [4.098, 9.515, 7.212], [8.379, 10.44, 11.203], [2.926, 6.636, 19.138], [2.936, 9.624, 8.364], [5.341, 8.984, 8.102], [10.031, 4.957, 6.042], [9.623, 4.028, 10.036], [1.696, 6.51, 6.19], [9.666, 2.469, 10.524], [2.086, 8.075, 10.452], [4.247, 8.132, 14.512], [3.284, 7.019, 8.226], [5.412, 4.876, 8.097], [4.294, 1.68, 13.372], [0.361, 1.785, 9.636], [5.166, 7.764, 12.157], [1.871, 3.975, 6.781], [2.618, 3.578, 18.169], [6.883, 3.196, 5.816], [9.873, 3.912, 13.096], [1.502, 5.438, 15.376], [3.531, 8.483, 6.09], [0.926, 4.321, 13.284], [0.426, 2.668, 5.056], [5.154, 9.51, 14.502], [5.512, 3.273, 8.211], [0.095, 1.511, 8.044], [10.149, 6.436, 10.871], [7.654, 7.121, 11.963], [1.65, 4.735, 10.799], [-0.596, 4.022, 18.184], [6.562, 4.777, 5.687], [5.294, 1.78, 12.129], [8.897, 10.567, 12.728], [9.476, 9.381, 8.656], [9.449, 0.382, 7.946], [4.343, 6.039, 6.011], [8.344, 2.953, 5.209], [5.671, 3.13, 11.275], [5.605, 2.762, 9.717], [6.952, 9.614, 11.213], [0.892, 5.282, 6.882], [4.426, 1.811, 5.969], [4.299, 2.592, 7.392], [5.72, 2.302, 5.121], [6.348, 1.793, 23.384], [-0.749, 8.513, 19.537], [1.095, 0.65, 23.803], [8.438, 5.561, 18.58], [2.848, 1.8, 23.383], [4.567, 4.533, 20.104], [8.772, 9.44, 14.379], [1.092, 5.904, 23.811], [-0.655, 3.053, 21.805], [8.095, 8.343, 23.753], [4.602, 1.915, 20.033], [2.347, 1.594, 16.178], [1.148, 0.482, 17.513], [4.6, 0.65, 23.807], [7.959, 0.232, 15.702], [2.758, 0.451, 18.823], [1.092, 9.248, 20.139], [6.135, 3.0, 19.566], [7.957, 7.473, 18.91], [-0.657, 5.579, 21.996], [2.843, 7.054, 23.381], [1.42, 5.335, 18.712], [8.096, 9.711, 22.274], [2.693, 2.314, 19.779], [6.461, 8.842, 19.52], [4.606, 9.362, 20.132], [3.703, 3.096, 16.362], [4.395, 5.043, 16.966], [8.093, 5.902, 23.814], [-0.656, 1.796, 23.384], [4.597, 9.714, 22.278], [2.077, 8.99, 17.351], [4.595, 5.906, 23.81], [-0.158, 6.562, 19.084], [8.21, 9.63, 20.218], [5.27, 2.322, 17.485], [6.348, 0.328, 21.986], [4.595, 3.092, 23.758], [8.096, 3.088, 23.766], [1.094, 9.717, 22.275], [1.092, 8.345, 23.747], [-0.656, 8.305, 21.794], [6.346, 7.05, 23.383], [-0.656, 0.332, 21.988], [8.095, 4.46, 22.292], [6.355, 3.051, 21.805], [4.591, 8.346, 23.753], [3.299, 6.147, 12.917], [2.846, 8.306, 21.795], [6.479, 4.9, 18.589], [-0.87, 2.745, 19.771], [1.092, 4.026, 20.219], [1.473, 6.172, 16.875], [0.526, 8.143, 16.151], [9.062, 5.286, 12.938], [6.35, 8.3, 21.797], [2.844, 5.578, 21.998], [6.635, 10.274, 18.195], [2.849, 0.332, 21.991], [4.595, 4.466, 22.288], [1.097, 3.091, 23.758], [2.792, 4.496, 15.014], [7.482, 2.698, 16.273], [5.441, 7.474, 18.278], [-0.657, 7.052, 23.38], [9.804, 7.948, 13.014], [2.84, 8.918, 19.269], [8.094, 0.645, 23.804], [8.291, 5.235, 16.599], [6.347, 5.578, 21.997], [1.092, 4.464, 22.287], [2.847, 3.053, 21.801], [6.937, 7.045, 15.884], [1.549, 7.924, 12.487], [-0.328, 9.404, 17.815], [9.274, 3.412, 16.315], [4.871, 2.503, 14.67], [9.11, 3.147, 14.316], [-0.286, 1.797, 16.607], [5.751, 5.974, 14.211], [6.575, 0.923, 16.754], [2.677, 4.385, 12.388], [9.07, 7.907, 15.724], [8.302, 4.381, 20.224], [0.3, 4.39, 15.665], [5.269, 10.32, 15.909], [7.873, 2.03, 19.188], [4.25, 0.062, 13.618], [6.684, 8.967, 14.227], [1.229, 6.851, 14.603], [6.771, 3.932, 14.078], [0.645, 1.567, 19.226], [0.888, 1.628, 14.424], [4.71, 5.764, 18.586]]}, "run_times": ["melt and quench of 2 cells with the learned potential PET-MAD, 64 runs (166 atoms): 2,098 to 5,606 s each on 4 vCPUs (AMD EPYC, Intel Xeon).", "r²SCAN relaxation, 128 runs (166 atoms): 123 to 838 s each on 16 vCPUs (AMD EPYC, Intel Xeon).", "HSE06 single point, 4 runs (166 atoms): 647 to 908 s each on 16 vCPUs (AMD EPYC, Intel Xeon)."]}